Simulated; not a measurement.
{"formula": "LiMnAs2O7", "space_group": "P1", "property": "effective masses", "method": {"name": "r²SCAN+U without spin–orbit coupling or phonons, as the bare bands' conductivity masses, averaged over each edge's carriers at 300 K", "program": "The DFT code and BoltzTraP2 26.3.1"}, "notes": ["A carrier's mass is the harmonic mean over directions.", "The distance to the next band is the least at one k-point, among the states within 0.1 eV of the edge.", "The moments are held in their order, which a real crystal may have lost at 300 K. Another order, even of nearly the same energy, can halve or double a heavy mass.", "Values are capped at 50 mₑ. A heavier mass is only rough, and the interpolation's noise can make it far too light.", "These masses can depend strongly on the U, and with the same U two codes differed by a quarter in one of our tests. Real carriers in such a crystal may hop as small polarons, which are left out.", "The remaining notes are on the crystal's structure and ground state.", "In our tests on oxides, the gap in r²SCAN with a U missed measured ones by 0.5 eV on average, and was about as often too wide as too narrow.", "r²SCAN+U can choose the wrong magnetic order, or give one to a crystal that really has none."], "caution": "Some of these results are doubtful; see the notes after them.", "values": {"electron_mass_mₑ": 1.4, "electron_masses_by_direction_mₑ": {"at 2° from [110]": 0.51, "at 7° from [1−10]": 6.4, "normal to the ab plane": "over 50"}, "electron_density_of_states_mass_mₑ": 3.1, "effective_density_of_conduction_states_at_300_K_per_cm3": 1.4e+20, "distance_to_the_next_conduction_band_of_its_spin_eV": 2.16, "hole_mass_mₑ": 9.1, "hole_masses_by_direction_mₑ": {"at 13° from [110]": 5.0, "at 15° from [1−11]": 8.8, "at 6° from [1−1−1]": "over 50"}, "hole_density_of_states_mass_mₑ": 9.1, "effective_density_of_valence_states_at_300_K_per_cm3": 6.9e+20, "distance_to_the_next_valence_band_of_its_spin_eV": 0.79}, "structure": {"cell": {"a": 4.731, "b": 5.205, "c": 5.475, "alpha": 103.83, "beta": 95.24, "gamma": 99.9}, "sites": [["Li", "1a", 0, 0, 0], ["Mn", "1a", 0.0242, 0.3341, 0.5841], ["As", "1a", 0.4382, 0.8825, 0.4538], ["As", "1a", 0.625, 0.436, 0.0152], ["O", "1a", 0.2094, 0.0641, 0.3595], ["O", "1a", 0.3069, 0.6413, 0.5863], ["O", "1a", 0.3055, 0.2428, 0.8767], ["O", "1a", 0.548, 0.7498, 0.1644], ["O", "1a", 0.7524, 0.0463, 0.6428], ["O", "1a", 0.8036, 0.307, 0.2157], ["O", "1a", 0.8525, 0.5695, 0.832]], "relaxed_in": "r²SCAN+U (U = 1.7 eV on Mn)", "starting_structure": "a calculated one from the Alexandria database"}, "ground_state": {"method": "r²SCAN+U", "program": "dft", "energy_above_hull_meV_per_atom": 14, "magnetic_order": "antiferromagnetic"}, "notes_on_the_results": {"notes": ["Electrons: 0.51 mₑ at 2° from [110], 6.42 at 7° from [1−10] and 220 normal to the ab plane, with a harmonic mean of 1.43. Their density-of-states mass, with all bands and valleys, is 3.12 mₑ. At the edge's own wavevector, the next band of its spin lies 2.26 eV higher. Among the states within 0.1 eV of the edge, that vertical distance falls to about 2.16 eV.", "Holes: 5.00 mₑ at 13° from [110], 8.82 at 15° from [1−11] and 69 at 6° from [1−1−1], with a harmonic mean of 9.15. Their density-of-states mass, with all bands and valleys, is 9.14 mₑ. At the edge's own wavevector, the next band of its spin lies 0.85 eV lower. Among the states within 0.1 eV of the edge, that vertical distance falls to about 0.79 eV.", "The gap of these bands, 1.30 eV, is well under HSE06's, 2.83, but HSE06 can overstate the gaps of such compounds, so either may be the nearer.", "The magnetic cell is twice as large as the crystal's primitive cell. That folds the bands, so the next band can be the same one, brought from another wavevector."], "on_the_method": {"known_error": "We have no test on magnets or on bands as narrow as its holes', whose masses depend strongly on the functional and the U, and whose real carriers often hop as small polarons."}}, "run_times": {"this_property": ["r²SCAN+U single point with band energies, 5 runs (22 atoms, 168 k-points, spin-polarised): from 49 s (bands at 266 k-points) to 2.9 min (bands at 296 k-points) on 16 vCPUs, summing to 8.2 min.", "BoltzTraP2, band interpolation and Boltzmann transport (22 atoms, 4 bands, 636 irreducible k-points): 8 s on 4 vCPUs (Intel Xeon).", "Together these used 2.2 vCPU-hours."]}}